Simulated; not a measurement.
{"material": "amorphous Sc₀.₉B₀.₁O₁.₅ on GaN", "family": "amorphous insulators on GaN and silicon carbide", "design": {"channel": "GaN", "host": "Sc", "guest": "B", "share": 0.1, "nitrogen": 0}, "what": "one cell of amorphous Sc₀.₉B₀.₁O₁.₅", "formula": "Sc38B4O63", "method": "Quenched from the melt with the learned potential PET-MAD, which also gave the vibrations, and relaxed with its cell in r²SCAN (our DFT code). The gap with vibrations is from one snapshot, so its difference from the gap at rest is noisy. A gap is at Γ. It passes over one filled level for every 20 anions, and up to as many empty ones that are spread over fewer than ten atoms. Our DFT code is version 0.2.0, and VASP is version 6.6.1, in our patched build r10. PET-MAD gives forces in two ways, as the gradient of its energy and by a quicker direct prediction, which needn't agree with it. This cell was quenched with the gradient, and the glasses in the method's own check against measurements with the direct forces. The optical permittivity is from r²SCAN in VASP.", "check_against_measurements": {"summary": "Barriers for holes were compared with 18 photoemission values from three groups, mostly of simple oxides on GaN. A change of insulator within one group's values was 0.63 eV off, against 1.03 eV for predicting no change, but among the metal oxides alone it was hardly better than predicting no change. Barriers for electrons failed the same check (1.6 eV off, no better than no change), and oxynitrides, the interface's own dipole and the other properties are unchecked.", "properties": {"barrier for holes": {"bar": "missed, with an error in a change of 0.63 eV, where 0.5 was allowed and predicting no change gives 1.03", "least_change_taken_as_resolved": "0.65 eV"}}, "failed": {"barrier for electrons": "an error in a change of 1.63 eV, against a bar of 0.50 and 1.60 for predicting no change"}}, "known_limit": "Against 12 measured cases on GaN and SiC, ten of this method's conduction edges were within about 0.8 eV, as often high as low. MgO's was about 3 eV too low, and that of an oxide of Al and Ti 1.5 eV too high. So a change in the barrier for electrons between insulators was no better than predicting none.", "caveats": ["By our own rule, a cell is partly crystallised if its cations' strongest Bragg peak is over half a perfect crystal's. Glassy ones have 0.15 to 0.4 of it, and some lie between.", "The hybrid's gaps of these glasses can miss those of real films by about 2 eV either way. Silica's is 9.9 eV against a measured 8.9 (Afanas'ev and Stesmans, 2000), and MgO's barriers on GaN are 2.3 eV for holes and 0.1 for electrons, against a measured 1.2 and 2.8 (Supardan and colleagues, 2019)."], "quench_ps": 14.1, "partly_crystallised": false, "density_g_cm3": 3.517, "optical_permittivity_zz": 4.048, "gap_ev": {"r2scan": 4.373, "hse06": 5.612, "dielectric_dependent_pbe0": 6.346, "dielectric_dependent_pbe0_with_vibrations": 6.065}, "cations": {"B": {"anions_around": 3.0, "median_bond_angstrom": 1.377}, "Sc": {"anions_around": 5.816, "median_bond_angstrom": 2.114}}, "largest_force_left_ev_angstrom": 0.052, "structure_from_learned_potential": {"lattice_angstrom": [[10.942, 0.0, 0.0], [0.0, 10.942, 0.0], [0.0, 0.0, 10.942]], "sites_fractional": [["O", 0.8427, 0.8707, 0.5488], ["O", 0.0958, 0.6698, 0.503], ["O", 0.3078, 0.579, 0.713], ["O", 0.423, 0.3352, 0.9723], ["O", 0.5081, 0.5446, 0.8752], ["O", 0.7496, 0.9696, 0.8527], ["Sc", 0.6135, 0.3161, 0.6057], ["Sc", 0.5851, 0.504, 0.1457], ["Sc", 0.4181, 0.8543, 0.404], ["O", 0.1771, 0.4139, 0.9659], ["Sc", 0.7089, 0.1491, 0.2884], ["O", 0.8404, 0.1025, 0.1339], ["O", 0.5174, 0.014, 0.4326], ["Sc", 0.5934, 0.7098, 0.9448], ["Sc", 0.3242, 0.414, 0.5926], ["O", 0.0385, 0.865, 0.3219], ["Sc", 0.6057, 0.3715, 0.8863], ["Sc", 0.5905, 0.7834, 0.2027], ["O", 0.3653, 0.446, 0.3933], ["O", 0.9513, 0.4855, 0.3589], ["Sc", 0.2023, 0.5374, 0.358], ["Sc", 0.1317, 0.0543, 0.3942], ["Sc", 0.714, 0.0153, 0.0325], ["O", 0.5229, 0.9948, 0.6683], ["O", 0.5202, 0.4937, 0.5773], ["O", 0.0872, 0.1368, 0.2036], ["Sc", 0.1661, 0.2497, 0.0707], ["O", 0.2896, 0.1452, 0.3952], ["O", 0.5941, 0.0743, 0.1674], ["O", 0.3345, 0.6758, 0.3322], ["B", 0.9212, 0.5622, 0.2628], ["O", 0.2645, 0.9203, 0.4944], ["O", 0.9298, 0.522, 0.1445], ["O", 0.5164, 0.7785, 0.7973], ["Sc", 0.1655, 0.8038, 0.9369], ["O", 0.2249, 0.8386, 0.7624], ["Sc", 0.9918, 0.475, 0.5593], ["O", 0.4698, 0.0637, 0.9044], ["O", 0.7891, 0.0712, 0.4224], ["B", 0.0969, 0.7976, 0.2349], ["O", 0.703, 0.4294, 0.7435], ["O", 0.8542, 0.8723, 0.066], ["O", 0.0035, 0.1833, 0.7213], ["Sc", 0.4387, 0.0043, 0.0822], ["Sc", 0.8605, 0.6864, 0.073], ["Sc", 0.1037, 0.544, 0.0669], ["B", 0.4206, 0.287, 0.09], ["O", 0.8731, 0.675, 0.2832], ["O", 0.9844, 0.4622, 0.7445], ["O", 0.2513, 0.638, 0.999], ["Sc", 0.1078, 0.0385, 0.7674], ["O", 0.4112, 0.7261, 0.5535], ["Sc", 0.9294, 0.7338, 0.4533], ["Sc", 0.8271, 0.5567, 0.7512], ["O", 0.2896, 0.0701, 0.7154], ["O", 0.7165, 0.1448, 0.6336], ["O", 0.4298, 0.2606, 0.5489], ["O", 0.0421, 0.9569, 0.9315], ["O", 0.9798, 0.8835, 0.7179], ["O", 0.5278, 0.2587, 0.7606], ["O", 0.1625, 0.4355, 0.5104], ["O", 0.151, 0.4071, 0.2143], ["Sc", 0.7545, 0.41, 0.3833], ["Sc", 0.3993, 0.9188, 0.8052], ["O", 0.8393, 0.3504, 0.5344], ["O", 0.1823, 0.1679, 0.9062], ["O", 0.5872, 0.874, 0.0392], ["O", 0.3311, 0.8775, 0.9853], ["Sc", 0.4809, 0.6299, 0.6992], ["O", 0.6996, 0.1971, 0.9399], ["Sc", 0.82, 0.2796, 0.0545], ["Sc", 0.4881, 0.5952, 0.4185], ["O", 0.4813, 0.3433, 0.1822], ["Sc", 0.9948, 0.9947, 0.1107], ["O", 0.3486, 0.1859, 0.1135], ["O", 0.0143, 0.6885, 0.9652], ["O", 0.0318, 0.2086, 0.4335], ["Sc", 0.3535, 0.202, 0.8324], ["Sc", 0.3174, 0.7383, 0.15], ["O", 0.8599, 0.6097, 0.5776], ["O", 0.4171, 0.8788, 0.2208], ["Sc", 0.8822, 0.8552, 0.8714], ["O", 0.6209, 0.2809, 0.4024], ["Sc", 0.8964, 0.1729, 0.5599], ["O", 0.4742, 0.653, 0.1193], ["O", 0.7017, 0.4225, 0.0335], ["O", 0.6901, 0.6596, 0.108], ["O", 0.8215, 0.3039, 0.2503], ["O", 0.2663, 0.3485, 0.7564], ["Sc", 0.3198, 0.4969, 0.8828], ["Sc", 0.6281, 0.0976, 0.7904], ["Sc", 0.2329, 0.7575, 0.5964], ["Sc", 0.3817, 0.0771, 0.5521], ["O", 0.9879, 0.2883, 0.9994], ["B", 0.9447, 0.9203, 0.6043], ["Sc", 0.6668, 0.9862, 0.5323], ["O", 0.628, 0.5237, 0.3186], ["O", 0.1224, 0.6716, 0.2289], ["O", 0.5805, 0.7651, 0.3824], ["Sc", 0.4238, 0.2738, 0.3598], ["Sc", 0.0738, 0.3184, 0.8273], ["O", 0.7779, 0.6908, 0.8781], ["Sc", 0.0112, 0.3005, 0.2866], ["O", 0.0191, 0.0065, 0.5518], ["O", 0.1424, 0.8606, 0.1351]]}, "structure_after_r2scan": {"lattice_angstrom": [[10.832, 0.052, -0.098], [0.052, 10.815, -0.027], [-0.098, -0.027, 11.122]], "sites_fractional": [["O", 0.8373, 0.8692, 0.5532], ["O", 0.0946, 0.67, 0.5037], ["O", 0.3061, 0.5842, 0.7095], ["O", 0.4296, 0.3398, 0.975], ["O", 0.5067, 0.5459, 0.8712], ["O", 0.7451, 0.9659, 0.8566], ["Sc", 0.6169, 0.3171, 0.6066], ["Sc", 0.5826, 0.5008, 0.1475], ["Sc", 0.416, 0.8555, 0.4024], ["O", 0.1803, 0.4134, 0.9649], ["Sc", 0.7121, 0.1492, 0.2862], ["O", 0.8377, 0.1029, 0.1332], ["O", 0.5129, 0.0168, 0.4347], ["Sc", 0.5916, 0.709, 0.9456], ["Sc", 0.3244, 0.4132, 0.5928], ["O", 0.0425, 0.8674, 0.3208], ["Sc", 0.609, 0.3724, 0.8851], ["Sc", 0.5908, 0.7819, 0.2042], ["O", 0.3669, 0.4459, 0.3964], ["O", 0.9548, 0.4871, 0.3586], ["Sc", 0.2028, 0.5348, 0.3559], ["Sc", 0.1325, 0.0441, 0.401], ["Sc", 0.7088, 0.0165, 0.0314], ["O", 0.5237, 0.9941, 0.6678], ["O", 0.5234, 0.494, 0.5784], ["O", 0.0838, 0.141, 0.1969], ["Sc", 0.1626, 0.2504, 0.0677], ["O", 0.2875, 0.1439, 0.3953], ["O", 0.5919, 0.0766, 0.1677], ["O", 0.3353, 0.6759, 0.3306], ["B", 0.9223, 0.5635, 0.2633], ["O", 0.2635, 0.9208, 0.4981], ["O", 0.9309, 0.5216, 0.147], ["O", 0.5167, 0.7797, 0.7976], ["Sc", 0.1657, 0.8035, 0.9357], ["O", 0.2222, 0.8423, 0.7633], ["Sc", 0.9939, 0.478, 0.5583], ["O", 0.4756, 0.0636, 0.9053], ["O", 0.7876, 0.0685, 0.4218], ["B", 0.0976, 0.7974, 0.2341], ["O", 0.707, 0.4297, 0.7444], ["O", 0.8524, 0.8716, 0.0663], ["O", 0.0068, 0.1839, 0.7163], ["Sc", 0.436, 0.0041, 0.0815], ["Sc", 0.859, 0.6841, 0.0722], ["Sc", 0.104, 0.542, 0.0666], ["B", 0.4214, 0.2881, 0.089], ["O", 0.8724, 0.6778, 0.283], ["O", 0.9891, 0.4682, 0.7401], ["O", 0.2506, 0.6383, 0.9995], ["Sc", 0.1098, 0.0373, 0.7703], ["O", 0.4122, 0.7261, 0.5516], ["Sc", 0.9266, 0.7352, 0.4526], ["Sc", 0.8286, 0.5601, 0.747], ["O", 0.2919, 0.0728, 0.7183], ["O", 0.7186, 0.1441, 0.6328], ["O", 0.4319, 0.2607, 0.5486], ["O", 0.0408, 0.9575, 0.9341], ["O", 0.9742, 0.8821, 0.7231], ["O", 0.5274, 0.2607, 0.7594], ["O", 0.1631, 0.4318, 0.5054], ["O", 0.1533, 0.4061, 0.2118], ["Sc", 0.7563, 0.4101, 0.3838], ["Sc", 0.3997, 0.9214, 0.8058], ["O", 0.8421, 0.3515, 0.5346], ["O", 0.181, 0.168, 0.9029], ["O", 0.5841, 0.8728, 0.0429], ["O", 0.3301, 0.8791, 0.9833], ["Sc", 0.4826, 0.6311, 0.6981], ["O", 0.7016, 0.1982, 0.9385], ["Sc", 0.821, 0.2808, 0.0565], ["Sc", 0.4901, 0.5946, 0.4208], ["O", 0.4776, 0.3412, 0.1859], ["Sc", 0.9941, 0.9938, 0.1098], ["O", 0.3471, 0.1861, 0.1027], ["O", 0.012, 0.6872, 0.9651], ["O", 0.0302, 0.1996, 0.4324], ["Sc", 0.3554, 0.2042, 0.8374], ["Sc", 0.316, 0.7374, 0.1519], ["O", 0.8577, 0.6111, 0.5735], ["O", 0.4155, 0.88, 0.2209], ["Sc", 0.8814, 0.8523, 0.8752], ["O", 0.623, 0.2808, 0.4027], ["Sc", 0.8977, 0.1708, 0.5585], ["O", 0.4725, 0.6511, 0.1196], ["O", 0.6998, 0.4224, 0.0358], ["O", 0.6887, 0.6579, 0.107], ["O", 0.8248, 0.3042, 0.2521], ["O", 0.267, 0.3519, 0.7567], ["Sc", 0.319, 0.5007, 0.88], ["Sc", 0.6308, 0.0974, 0.7879], ["Sc", 0.233, 0.7558, 0.6], ["Sc", 0.3817, 0.0777, 0.5561], ["O", 0.9855, 0.2947, 0.9913], ["B", 0.941, 0.9168, 0.61], ["Sc", 0.6658, 0.9857, 0.5308], ["O", 0.6286, 0.5256, 0.3179], ["O", 0.1211, 0.6702, 0.2283], ["O", 0.5819, 0.7689, 0.3829], ["Sc", 0.4253, 0.2702, 0.3625], ["Sc", 0.0733, 0.32, 0.8247], ["O", 0.7753, 0.6874, 0.8799], ["Sc", 0.0167, 0.2976, 0.2902], ["O", 0.0189, 0.9973, 0.5557], ["O", 0.1418, 0.8591, 0.1351]]}, "run_times": ["r²SCAN and HSE06 on the channel's crystal in our DFT code (4 atoms): 11 s on 16 vCPUs (Intel Xeon).", "melt and quench of the insulator on the channel with PET-MAD, 10 runs (292 atoms): 685 to 6,775 s each on 16 vCPUs (AMD EPYC, Intel Xeon).", "r²SCAN relaxation of the stack in our DFT code, 10 runs (382 atoms): 369 to 1,511 s each on 16 vCPUs (AMD EPYC, Intel Xeon).", "melt, quench and vibrations of the glass with PET-MAD, on its energy's gradient, 6 runs (105 atoms): 2,030 to 2,257 s each on 4 vCPUs (Intel Xeon).", "r²SCAN relaxation of the glass in our DFT code, 6 runs (105 atoms): 123 to 347 s each on 16 vCPUs (AMD EPYC).", "levels of the glass in our DFT code, once with HSE06 and twice with dielectric-dependent PBE0, 6 runs (105 atoms): 211 to 444 s each on 16 vCPUs (AMD EPYC, Intel Xeon)."]}